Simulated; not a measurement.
{"formula": "Pd2GaSb", "space_group": "P2_1/c", "property": "relaxed structure and formation energy", "method": {"name": "r²SCAN", "program": "dft", "known_error": "On compounds other than oxides and halides in our tests, it missed measured formation enthalpies by 0.06 eV per atom and volumes by 1.6% on average. Its competing phases and elements may have used any of our builds. Put on one zero, their energies agreed within 0.13 meV per atom in nine of ten, but about one magnetic run in fifty ended in another state."}, "notes": ["A learned potential took the relaxation's first steps, and DFT finished it. No distortion of lower symmetry was looked for, except any that an order of spins or orbitals brings, so the crystal may be unstable against one.", "The values with spin–orbit coupling rest on a further run, with no atom moved. All the others leave it out.", "The hull is built from a list of measured and predicted phases of these elements, in the same method. Most of those were relaxed by a learned potential and then loosely by DFT, which in a few left the potential's cell as it was.", "In our tests the cohesive energies of 22 transition metals missed by 0.4 eV per atom on average, and a compound carries its elements' errors in proportion.", "The states at the Fermi level are averaged over about 0.1 eV.", "A label such as Pd1 counts that element's sites, in the structure's order.", "The formation energy is relative to fcc Pd (ferromagnetic in r²SCAN, unlike the real metal; the moments lower that metal by about 10 meV per Pd atom), α-Ga and rhombohedral Sb.", "Our list of phases has no other structure of this formula, so none was compared."], "structure": {"cell": {"a": 7.2, "b": 6.573, "c": 6.05, "beta": 90.18}, "sites": [["Pd", "4e", 0.1028, 0.1919, 0.4972], ["Pd", "4e", 0.3488, 0.7028, 0.0085], ["Ga", "4e", 0.1173, 0.5638, 0.309], ["Sb", "4e", 0.3672, 0.0851, 0.1988]], "relaxed_in": "r²SCAN", "before_relaxation": {"source": "a calculated one from the Alexandria database", "space_group": "P2_1/c", "cell": {"a": 7.173, "b": 6.622, "c": 6.159, "beta": 90.09}, "sites": [["Pd", "4e", 0.1033, 0.1916, 0.4965], ["Pd", "4e", 0.3477, 0.6992, 0.0099], ["Ga", "4e", 0.1166, 0.5606, 0.31], ["Sb", "4e", 0.3686, 0.0846, 0.1979]]}}, "values": {"formation_energy_eV_per_atom": -0.51, "energy_above_hull_meV_per_atom": 33, "cohesive_energy_eV_per_atom": 3.91, "band_gap_eV": 0.0, "states_at_fermi_level_per_eV_per_atom": 0.29, "unenhanced_sommerfeld_coefficient_mJ_per_K2_per_mol_of_atoms": 0.68, "density_g_per_cm3": 9.38, "volume_Å3_per_atom": 17.9, "magnetic_order": "none", "formation_energy_with_spin_orbit_eV_per_atom": -0.504, "band_gap_with_spin_orbit_eV": 0.0, "states_at_fermi_level_with_spin_orbit_per_eV_per_atom": 0.29, "dimensions_of_bonding": 3, "is_polar": false, "nearest_neighbours_Å": {"Pd–Ga": 2.53, "Pd–Sb": 2.67}, "neighbours": {"Pd1": "4 Ga at 2.53 to 2.70 Å, 2 Sb at 2.69 and 2.72 Å and 4 Pd (1 at 2.92, 2 at 3.12 and 1 at 3.14 Å)", "Pd2": "2 Ga at 2.56 and 2.63 Å, 4 Sb at 2.67 to 2.81 Å and 3 Pd (2 at 3.09 and 1 at 3.14 Å)", "Ga": "6 Pd at 2.53 to 2.70 Å, 1 Ga at 2.99 Å and 1 Sb at 3.12 Å", "Sb": "6 Pd at 2.67 to 2.81 Å and 1 Ga at 3.12 Å"}, "shortest_distances_of_other_pairs_Å": {"Sb–Sb": 3.28}, "lowest_mixture_of_other_formulas": [{"formula": "PdGa", "space_group": "P2_13", "share_of_atoms": 0.5, "formation_energy_eV_per_atom": -0.656, "structure_is_from": "the Materials Project"}, {"formula": "PdSb", "space_group": "P6_3/mmc", "share_of_atoms": 0.5, "formation_energy_eV_per_atom": -0.429, "structure_is_from": "the Materials Project"}], "energy_above_that_mixture_meV_per_atom": 33}, "notes_on_the_results": {"notes": ["The relaxed crystal is itself among the listed phases, one from Alexandria.", "No lower state came from starting with parallel spins.", "Its electrons could fill whole bands, but these overlap the next by at least 1.17 eV."]}, "run_times": {"relaxation_and_ground_state": ["The learned potential PET-MAD, first guess at the structure, which DFT may not use (16 atoms): 13 s on 4 vCPUs (AMD EPYC).", "r²SCAN single point, 2 runs (16 atoms): 18 s (120 k-points, light settings) and 27 s (36 k-points, spin-polarised) on 4 vCPUs (AMD EPYC).", "r²SCAN single point, 3 runs (16 atoms): from 11 s (120 k-points, spin-polarised, light settings) to 18 s (300 k-points) on 16 vCPUs (AMD EPYC), summing to 43 s.", "r²SCAN relaxation, 2 runs (16 atoms, 6 steps): 23 s (150 k-points) and 38 s (300 k-points) on 16 vCPUs (AMD EPYC).", "r²SCAN single point with band energies (16 atoms, 160 k-points, bands at 240 k-points): 17 s on 16 vCPUs (AMD EPYC).", "r²SCAN single point with density of states (16 atoms, 64 k-points, 512-point k-mesh for the density of states): 21 s on 16 vCPUs (AMD EPYC).", "r²SCAN+SOC single point with density of states (16 atoms, 64 k-points, 512-point k-mesh for the density of states): 66 s on 16 vCPUs (AMD EPYC).", "Together these used 59 vCPU-minutes."]}}